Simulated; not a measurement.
{"formula": "Ba3Hf2O5S2", "space_group": "I4/mmm", "property": "Seebeck coefficient against doping and temperature", "of": {"carriers": "holes"}, "method": {"name": "Boltzmann equation at a constant relaxation time, on r²SCAN's bands with spin–orbit coupling", "program": "The DFT code and BoltzTraP2 26.3.1", "known_error": "In our only tests with gaps over 1 eV in r²SCAN, on three oxides and TiCoSb, whose gaps reach 2.2 eV, it fell short of all 14 measured coefficients, typically by a third. Our checks add no k-points between the lines that a note describes, so a value can occasionally be off by several times what they show, above all where many bands cross near an edge, as in a supercell."}, "notes": ["Each mass is that of one parabolic band with as many holes and the same conductivity or Seebeck coefficient.", "While one sign of carrier conducts, the coefficient depends on how the relaxation time changes with energy, and not on its length. The second set of values has scattering in proportion to the density of states, which in doped crystals missed measurements by more, nearly always falling short, and sometimes had the wrong sign.", "Doping only moves the Fermi level in the static crystal's bands, which is crude at 10²¹ per cm³. Phonon drag and polarons are left out, and whether the crystal can be so doped or so heated isn't calculated.", "The remaining notes are on the crystal's structure and ground state.", "The gap in r²SCAN is typically 20 to 30% too narrow, by our tests.", "With spin–orbit coupling a gap in r²SCAN is usually too narrow, so it needn't be nearer the real one than the gap without."], "caution": "Some of these results are doubtful; see the notes after them.", "structure": {"cell": {"a": 4.26, "c": 24.191}, "sites": [["Ba", "2a", 0, 0, 0], ["Ba", "4e", 0, 0, 0.1731], ["Hf", "4e", 0, 0, 0.4154], ["O", "2b", 0, 0, 0.5], ["O", "8g", 0, 0.5, 0.084], ["S", "4e", 0, 0, 0.3073]], "relaxed_in": "r²SCAN", "starting_structure": "a calculated one from the Alexandria database"}, "values": {"net_doping_per_cm3": [1e+18, 1e+19, 1e+20, 1e+21], "seebeck_coefficient_microvolt_per_K": {"300 K": [687, 489, 295, 121], "600 K": [761, 563, 365, 169], "900 K": [790, 592, 393, 193]}, "seebeck_coefficient_with_scattering_by_density_of_states_microvolt_per_K": {"300 K": [573, 378, 205, 106], "600 K": [728, 530, 338, 171], "900 K": [781, 582, 386, 195]}, "seebeck_coefficient_by_axis_microvolt_per_K": {"a": {"300 K": [689, 491, 296, 122], "600 K": [762, 564, 366, 170], "900 K": [791, 592, 394, 193]}, "c": {"300 K": [594, 397, 207, 35], "600 K": [675, 476, 279, 92], "900 K": [748, 550, 354, 185]}}, "conductivity_over_relaxation_time_1e18_per_ohm_m_s": {"300 K": [0.026, 0.26, 2.6, 25], "600 K": [0.025, 0.25, 2.5, 25], "900 K": [0.024, 0.24, 2.4, 24]}, "conductivity_over_relaxation_time_by_axis_1e18_per_ohm_m_s": {"a": {"300 K": [0.039, 0.39, 3.8, 38], "600 K": [0.037, 0.37, 3.7, 37], "900 K": [0.036, 0.36, 3.6, 35]}, "c": {"300 K": [0.0017, 0.016, 0.14, 0.64], "600 K": [0.00076, 0.0076, 0.072, 0.46], "900 K": [0.00052, 0.0052, 0.051, 0.4]}}, "fermi_level_below_the_valence_band_top_eV": {"300 K": [-0.12, -0.06, 0.0, 0.09], "600 K": [-0.32, -0.2, -0.08, 0.06], "900 K": [-0.53, -0.35, -0.17, 0.03]}, "conductivity_mass_in_electron_masses": {"300 K": [1.1, 1.1, 1.1, 1.1], "600 K": [1.1, 1.1, 1.1, 1.1], "900 K": [1.2, 1.2, 1.2, 1.2]}, "seebeck_mass_in_electron_masses": {"300 K": [4.5, 4.5, 4.5, 4.6], "600 K": [4.0, 4.0, 4.0, 3.6], "900 K": [3.3, 3.3, 3.3, 3.0]}, "highest_power_factor_over_relaxation_time_1e10_W_per_m_K2_s": {"300 K": 38, "600 K": 70, "900 K": 88}, "doping_at_that_power_factor_per_cm3": {"300 K": 8e+20, "600 K": 1e+21, "900 K": 1e+21}, "seebeck_coefficient_at_that_power_factor_microvolt_per_K": {"300 K": 137, "600 K": 172, "900 K": 193}, "gap_of_these_bands_eV": 2.9}, "ground_state": {"method": "r²SCAN", "program": "dft", "energy_above_hull_meV_per_atom": 57, "magnetic_order": "none"}, "notes_on_the_results": {"notes": ["The bands have a gap of 2.90 eV, against a gap of 3.01 eV without spin–orbit coupling.", "The sums count the calculated bands' states within 1.2 eV of the band edges, with BoltzTraP2's limit on the Fermi function's argument (fd._FD_XMAX) set to 60. For the second set, our script finds the mean squared velocity at each energy in bins of 0.005 meV, on up to eight randomly shifted k-meshes.", "BoltzTraP2 interpolated the bands from 548 k-points that symmetry leaves distinct, and misses further points near the edges by about 1 meV. The crystal's lattice planes lie up to 12.1 Å apart, so each k-point near a band edge was put on a line of 12 across the zone, at right angles to those planes. As a check, the sums were repeated with lines of half as many, and with a Fourier series that is smoother from one line to the next, each time with other random shifts. That changes the given tables of Seebeck coefficients and conductivities by 1% or less, with a coefficient's size taken as at least 86 μV/K and at most 500.", "The values without an axis are for grains of all orientations side by side. It can conduct under 5% as well along c as it does at best, so the coefficient there is of little use.", "The highest power factor is sought among the dopings of 10¹⁷ to 10²¹ per cm³ that give the coefficient the carriers' own sign, and leave the Fermi level within 0.5 eV of the gap. At 900 K it is still rising at one of those limits."]}, "run_times": {"this_property": ["r²SCAN+SOC single point with band energies, 3 runs (12 atoms, 49 k-points): from 21 s (bands at 30 k-points) to 98 s (bands at 219 k-points) on 16 vCPUs (Intel Xeon), summing to 2.8 min.", "r²SCAN+SOC single point with band energies (12 atoms, 49 k-points, bands at 209 k-points): 94 s on 16 vCPUs (Intel Xeon).", "BoltzTraP2, band interpolation and Boltzmann transport, 3 runs (12 atoms, 12 bands): from 18 s (414 irreducible k-points) to 20 s (548 irreducible k-points) on 4 vCPUs (AMD EPYC), summing to 56 s.", "Together these used 73 vCPU-minutes."]}}